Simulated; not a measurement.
{"series": "A free film of a compound in the phase monoclinic (P2₁/c) with (001) faces, 6 layers of cations thick, in a 2×1 cell, at its crystal's own lattice, bare, doped with 1 × (2 Al for the host's cation and 1 O vacancy) in the cell", "what_changes": "the compound", "about": "These values are gathered from the members' own records, and the series may have further members that aren't given here. A pair of members is compared in the methods that have both. The methods disagree on it if two put it in opposite orders, each by more than any stated margin, and it's otherwise too close to tell if one is within that margin. Signs are counted likewise. A percentage is null where the mean size is within the margin. Agreement between methods doesn't show that they're right.", "quantities": [{"quantity": "the segregation energy from the second to the top layer, in eV for each atom of the first-named dopant", "methods_and_checks": ["Single points, in VASP unless another code is named, on r²SCAN+rVV10 structures that the learned potential PET-MAD searched, at 0 K with static nuclei. One-shot HSE06 is HSE06's energy and levels on r²SCAN+rVV10's orbitals, without self-consistency. Each member is in the lowest form that was found to keep its phase and its dopants' depth, and their sites in those needn't be alike. r²SCAN+rVV10's segregation energies, against 4 estimated from annealed surfaces (Y in ZrO2 and Al2O3, Ca in MgO and Mg in Al2O3): 143% off on average (our mark is 50%), and 3 are too large in size; 4 of 4 have the right sign. This missed our marks. Their trends across dopants, and the solution energies, are unchecked. A search with twice the effort, from another seed, found a lower form, by over 0.05 eV a cell, in 3 of 35 of the dopants' depths that keep their phase. The largest gain was 1.05 eV a cell, or 70% of their mean solution energy."], "members": [{"member": "HfO2", "note": "Its record lists doubts.", "r²SCAN+rVV10": -0.659, "r²SCAN": -0.545, "PBEsol": -0.547, "LDA": -0.694, "one-shot HSE06": -0.427}, {"member": "ZrO2", "note": "Its record lists doubts.", "r²SCAN+rVV10": -0.522, "r²SCAN": -0.434, "PBEsol": -0.403, "LDA": -0.518, "one-shot HSE06": -0.343}], "agreement": {"margin": 0.03, "all methods": {"on_each_member's_sign": {"agree": 2, "disagree": 0}, "on_each_pair's_order": {"agree": 1, "disagree": 0}}, "r²SCAN against r²SCAN+rVV10": {"on_each_member's_sign": {"agree": 2, "disagree": 0}, "on_each_pair's_order": {"agree": 1, "disagree": 0}, "mean_difference": 0.101, "mean_absolute_difference_as_percent_of_the_mean_size": 17.1, "mean_absolute_difference_in_changes_between_members_as_percent_of_their_mean_size": 19.0}, "PBEsol against r²SCAN+rVV10": {"on_each_member's_sign": {"agree": 2, "disagree": 0}, "on_each_pair's_order": {"agree": 1, "disagree": 0}, "mean_difference": 0.115, "mean_absolute_difference_as_percent_of_the_mean_size": 19.6, "mean_absolute_difference_in_changes_between_members_as_percent_of_their_mean_size": 5.1}, "LDA against r²SCAN+rVV10": {"on_each_member's_sign": {"agree": 2, "disagree": 0}, "on_each_pair's_order": {"agree": 1, "disagree": 0}, "mean_difference": -0.0155, "mean_absolute_difference_as_percent_of_the_mean_size": 3.3, "mean_absolute_difference_in_changes_between_members_as_percent_of_their_mean_size": 28.5}, "one-shot HSE06 against r²SCAN+rVV10": {"on_each_member's_sign": {"agree": 2, "disagree": 0}, "on_each_pair's_order": {"agree": 1, "disagree": 0}, "mean_difference": 0.206, "mean_absolute_difference_as_percent_of_the_mean_size": 34.8, "mean_absolute_difference_in_changes_between_members_as_percent_of_their_mean_size": 38.7}}}, {"quantity": "the solution energy in the top layer, against the dopants' and the host's own compounds, in eV for each atom of the first-named dopant", "methods_and_checks": ["Single points, in VASP unless another code is named, on r²SCAN+rVV10 structures that the learned potential PET-MAD searched, at 0 K with static nuclei. One-shot HSE06 is HSE06's energy and levels on r²SCAN+rVV10's orbitals, without self-consistency. Each member is in the lowest form that was found to keep its phase and its dopants' depth, and their sites in those needn't be alike. r²SCAN+rVV10's segregation energies, against 4 estimated from annealed surfaces (Y in ZrO2 and Al2O3, Ca in MgO and Mg in Al2O3): 143% off on average (our mark is 50%), and 3 are too large in size; 4 of 4 have the right sign. This missed our marks. Their trends across dopants, and the solution energies, are unchecked. A search with twice the effort, from another seed, found a lower form, by over 0.05 eV a cell, in 3 of 35 of the dopants' depths that keep their phase. The largest gain was 1.05 eV a cell, or 70% of their mean solution energy."], "members": [{"member": "HfO2", "note": "Its record lists doubts.", "r²SCAN+rVV10": 0.155, "r²SCAN": 0.161, "PBEsol": 0.143, "LDA": 0.157, "one-shot HSE06": 0.174}, {"member": "ZrO2", "note": "Its record lists doubts.", "r²SCAN+rVV10": 0.28, "r²SCAN": 0.268, "PBEsol": 0.323, "LDA": 0.377, "one-shot HSE06": 0.299}], "agreement": {"margin": 0.03, "all methods": {"on_each_member's_sign": {"agree": 2, "disagree": 0}, "on_each_pair's_order": {"agree": 1, "disagree": 0}}, "r²SCAN against r²SCAN+rVV10": {"on_each_member's_sign": {"agree": 2, "disagree": 0}, "on_each_pair's_order": {"agree": 1, "disagree": 0}, "mean_difference": -0.003, "mean_absolute_difference_as_percent_of_the_mean_size": 4.1, "mean_absolute_difference_in_changes_between_members_as_percent_of_their_mean_size": 14.4}, "PBEsol against r²SCAN+rVV10": {"on_each_member's_sign": {"agree": 2, "disagree": 0}, "on_each_pair's_order": {"agree": 1, "disagree": 0}, "mean_difference": 0.0155, "mean_absolute_difference_as_percent_of_the_mean_size": 12.6, "mean_absolute_difference_in_changes_between_members_as_percent_of_their_mean_size": 44.0}, "LDA against r²SCAN+rVV10": {"on_each_member's_sign": {"agree": 2, "disagree": 0}, "on_each_pair's_order": {"agree": 1, "disagree": 0}, "mean_difference": 0.0495, "mean_absolute_difference_as_percent_of_the_mean_size": 22.8, "mean_absolute_difference_in_changes_between_members_as_percent_of_their_mean_size": 76.0}, "one-shot HSE06 against r²SCAN+rVV10": {"on_each_member's_sign": {"agree": 2, "disagree": 0}, "on_each_pair's_order": {"agree": 1, "disagree": 0}, "mean_difference": 0.019, "mean_absolute_difference_as_percent_of_the_mean_size": 8.7, "mean_absolute_difference_in_changes_between_members_as_percent_of_their_mean_size": 0.0}}}]}